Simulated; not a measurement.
{"formula": "K3Ba2UTe6", "space_group": "C2/m", "property": "magnetic ordering temperature, exchange couplings and magnons", "method": {"name": "r²SCAN+rVV10 fit to collinear orders' energies, with a classical Monte Carlo", "program": "The DFT code and UppASD 6.0.2", "known_error": "Our tests had too few crystals with such spins to give its error."}, "notes": ["The couplings are from the energies of collinear orders, with the relaxed crystal held. 10 runs were made, in cells of up to 24 atoms. The k-meshes have 18 to 24 points.", "The Curie–Weiss temperature is much rougher than an ordering temperature, and can have the wrong sign where couplings compete.", "With the same couplings, quantum spins S would have mean-field and Curie–Weiss temperatures (S + 1)/S times as large as these classical ones.", "The remaining notes are on the crystal's structure and ground state.", "A partly filled 5f shell has several states in r²SCAN, and a calculation can end in one that is up to 0.1 eV per atom above the lowest, with another gap and another ranking of the magnetic orders.", "The ground state's moments on uranium are the spins alone, without the orbital moments that spin–orbit coupling brings. The real moments on uranium, and their order, may be quite different, or they may vanish.", "With moments on an open 5f shell, the gap in r²SCAN+rVV10 was typically one to two thirds of HSE06's in our tests, both without spin–orbit coupling, which may narrow them.", "r²SCAN+rVV10 can choose the wrong magnetic order, or give one to a crystal that really has none."], "caution": "Some of these results are doubtful; see the notes after them.", "structure": {"cell": {"a": 8.375, "b": 14.465, "c": 8.453, "beta": 109.53}, "sites": [["K", "2a", 0, 0, 0], ["K", "4g", 0, 0.3243, 0], ["Ba", "4h", 0, 0.1655, 0.5], ["U", "2d", 0, 0.5, 0.5], ["Te", "4i", 0.2837, 0, 0.7227], ["Te", "8j", 0.2216, 0.3521, 0.7221]], "relaxed_in": "r²SCAN+rVV10", "starting_structure": "a calculated one from the Alexandria database"}, "values": {"neel_temperature_K": null}, "ground_state": {"method": "r²SCAN+rVV10", "program": "dft", "energy_above_hull_meV_per_atom": 13, "magnetic_order": "antiferromagnetic"}, "notes_on_the_results": {"notes": ["The fit is too poor for any of the figures below to be given as a value. Such a misfit comes from couplings of more than two spins, from orbitals that are filled differently in different orders, or from longer couplings than could be fitted.", "They are fitted to E = −Σ J e·e over pairs of unit vectors, so a positive J favours parallel spins. There are 3 couplings, out to 8.5 Å, which take in those of longer bonds. Of the couplings, 1 is too small to tell from none, and taken as none. The fit misses the energies by 1.4 meV per spin, where those energies span 8.7 meV per spin. The spins are U 1.0 μB, as their shares of the net moment when all are parallel. Spin–orbit coupling is left out, and the functional describes the f moments of U badly, so what follows may be far from the truth.", "The chief couplings in meV, each with the first atom's number of such neighbours and how their spins lie: U–U −1.32 (4 at 8.36 Å, opposed), −1.39 (2 at 8.45 Å, opposed).", "All of one atom's couplings add up to: U +8.07 meV. In such a sum each counts as positive where it favours this order. In the model, parallel spins lie 8.1 meV per spin above this order, with the structure held.", "In the model this order is stable against every small turn, so no spiral, canting or other order lies lower.", "In a classical Monte Carlo (UppASD) it orders at 23 K, against 31 K in mean field. The order's stiffness depends on distant couplings, which stand in for all longer ones, so the Monte Carlo's figure is rough. The Curie–Weiss temperature is −31 K for these classical spins.", "Magnons, by UppASD's linear spin-wave theory without anisotropy: their band is 16 meV wide, and long waves travel at 14 km/s in the fastest direction and 7.5 in the slowest. But the long waves depend too much on distant couplings for that to be given as a value."]}, "run_times": {"this_property": ["r²SCAN+rVV10 single point, 10 runs (24 atoms, spin-polarised): from 26 s to 53 s (both of those: 18 k-points) on 16 vCPUs (Intel Xeon), summing to 5.8 min.", "UppASD, classical Heisenberg Monte Carlo temperature scan with the model's ground state and spin waves (2 spins and 6 couplings per cell, supercells of some thousands of spins): 15 s on 16 vCPUs (Intel Xeon).", "Together these used 97 vCPU-minutes."]}}